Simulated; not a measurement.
{"material": "monolayer PbI₂ on Pt(111)", "family": "contacts to monolayer semiconductors", "design": {"channel": "PbI2", "contact": "Pt", "face": null}, "system": "monolayer PbI₂ on Pt(111)", "channel": "PbI₂", "contact": "Pt", "contact_structure": "fcc", "contact_face": "(111)", "method": "One unstrained sheet on a slab of the contact, relaxed in r²SCAN+rVV10 by our DFT code, with 0.1 eV of Gaussian smearing, from a structure that the learned potential PET-MAD had chosen and relaxed. The Fermi level and the electrostatic potential are from r²SCAN+rVV10 single points in our DFT code. The work of separation is from r²SCAN+rVV10 single points on the whole and its two parts, in our DFT code. The free sheet's HSE06 band edges, from our DFT code, with spin–orbit shifts from HSE06 runs with and without the coupling in our DFT code, are placed by the electrostatic potential at the sheet's innermost atoms. The values are the cells' weighted mean. The check against measurements used spin–orbit shifts from r²SCAN+rVV10 in VASP, and wasn't repeated with the shifts that are used here.", "check_against_measurements": {"summary": "Against published spectra of 18 monolayers on clean conductors (such as those of Bruix et al.), hole barriers were 0.20 eV off (root mean square, and 0.64 at worst), and the change from one channel to another 0.13 eV off, while three monolayer transistors' electron barriers (Xing et al. and Liu et al.) were 0.16 to 0.63 eV under the calculated ones. The change from one contact to another is much less sure: in those spectra it was 0.23 eV off, no better than predicting no change (0.20), and in devices, mostly of thicker flakes that were calculated as one sheet, it was 0.34 eV off against 0.42, a gain that rests on one laboratory's series, with only 5 of 14 large calculated changes measured at half their size or more. One more measured contact gave no result, as its relaxation didn't settle. A later comparison, with one spectrum each of MoSSe, WSSe, PtTe₂, phosphorene, arsenene and PbI₂ (such as that of Sakano et al.), was worse: their hole barriers were 0.38 eV off (0.73 for phosphorene), and a change of channel 0.41 eV, against 0.73 for predicting none. Beyond those, only the dichalcogenides of Mo and W, PtSe₂, InSe and GaSe were compared. The other properties, the metallic compounds and most of the other contacts weren't.", "properties": {"electron barrier": {"bar": "missed, with an error of 0.23 eV in a change of contact in spectra, against 0.20 for predicting no change, though it met the bar in devices and, over all the spectra, for a change of channel", "least_change_taken_as_resolved": "0.45 eV"}, "hole barrier": {"bar": "missed, with an error of 0.23 eV in a change of contact in spectra, against 0.20 for predicting no change, though it met the bar in devices and, over all the spectra, for a change of channel", "least_change_taken_as_resolved": "0.45 eV"}}, "failed": {"a barrier's change between two contacts, against spectra": "an error in a change of 0.23 eV, against a bar of 0.40 and 0.20 for predicting no change, though it beat that against devices"}}, "limits": "This is an ideal, clean and static contact to an undoped sheet, unlike a metal that is evaporated straight onto one. The free sheet's edges are moved rigidly, which leaves out the contact's screening of the gap and the mixing of their states. Barriers read from transistors can be far lower. Only pure Fe, Co and Ni have spin, and no charge density wave is looked for, though a contact's free top layer can relax into one. The sheet can shift one thin slab's work function by up to about 0.3 eV.", "caution": "Some of these results are doubtful; see the notes after them.", "definitions": "The electron barrier is the sheet's conduction edge less the Fermi level, and the hole barrier the Fermi level less its valence edge. The spacing is between the two facing planes of atoms. The work of separation parts the two without letting either relax.", "free_sheet": {"structure": "1T", "lattice_A": [4.556, 4.556], "ionisation_energy_eV": 6.732, "electron_affinity_eV": 4.278}, "values": {"electron_barrier_eV": 0.414, "hole_barrier_eV": 2.04, "work_function_of_slab_underside_eV": 5.832, "vacuum_level_change_on_adding_sheet_eV": -1.175, "rigid_work_of_separation_J_per_m2": 0.559, "spacing_between_outer_planes_A": 2.815}, "cells": [{"contact_thickness": "4 planes", "contact_strains": [-0.0036, -0.0036], "area_A2": 125.82, "weight": 0.5, "values": {"electron_barrier_eV": 0.433, "hole_barrier_eV": 2.021, "work_function_of_slab_underside_eV": 5.835, "vacuum_level_change_on_adding_sheet_eV": -1.159, "rigid_work_of_separation_J_per_m2": 0.547, "spacing_between_outer_planes_A": 2.836}, "largest_force_eV_per_A": 0.02, "structure_from_learned_potential": {"cell_A": [[-2.278, 11.836, 0.0], [-9.111, -7.891, 0.0], [0.0, 0.0, 27.666]], "symbols": ["I", "Pb", "I", "I", "Pb", "I", "I", "Pb", "I", "I", "Pb", "I", "I", "Pb", "I", "I", "Pb", "I", "I", "Pb", "I", "Pt", "Pt", "Pt", "Pt", "Pt", "Pt", "Pt", "Pt", "Pt", "Pt", "Pt", "Pt", "Pt", "Pt", "Pt", "Pt", "Pt", "Pt", "Pt", "Pt", "Pt", "Pt", "Pt", "Pt", "Pt", "Pt", "Pt", "Pt", "Pt", "Pt", "Pt", "Pt", "Pt", "Pt", "Pt", "Pt", "Pt", "Pt", "Pt", "Pt", "Pt", "Pt", "Pt", "Pt", "Pt", "Pt", "Pt", "Pt", "Pt", "Pt", "Pt", "Pt", "Pt", "Pt", "Pt", "Pt", "Pt", "Pt", "Pt", "Pt", "Pt", "Pt", "Pt", "Pt", "Pt", "Pt", "Pt", "Pt", "Pt", "Pt", "Pt", "Pt", "Pt", "Pt", "Pt", "Pt"], "positions_A": [[-7.113, -3.502, 20.659], [-7.168, -0.867, 18.77], [-4.933, -2.119, 16.766], [-9.446, 0.425, 20.666], [-9.438, 3.014, 18.71], [-7.118, 1.748, 16.824], [-4.835, 0.436, 20.615], [-4.836, 3.058, 18.704], [-2.48, 1.771, 16.763], [-7.143, 4.373, 20.554], [-7.16, 7.027, 18.698], [-4.879, 5.697, 16.822], [-0.316, 0.4, 20.606], [-0.254, 3.06, 18.75], [1.995, 1.682, 16.803], [-2.555, 4.333, 20.642], [-2.595, 6.965, 18.767], [-0.304, 5.69, 16.839], [-4.884, 8.345, 20.602], [-4.874, 10.956, 18.693], [-2.636, 9.536, 16.765], [-8.501, -5.175, 13.893], [-5.859, -4.36, 13.886], [-7.896, -2.491, 13.902], [-9.936, -0.61, 13.897], [-5.256, -1.653, 13.96], [-7.308, 0.209, 13.9], [-9.334, 2.088, 13.887], [-2.626, -0.825, 13.887], [-4.67, 1.046, 13.89], [-6.694, 2.916, 13.921], [-8.74, 4.777, 13.932], [0.014, 0.011, 13.888], [-2.027, 1.872, 13.966], [-4.071, 3.743, 13.888], [-6.105, 5.621, 13.917], [-1.433, 4.575, 13.899], [-3.456, 6.44, 13.898], [-5.5, 8.306, 13.891], [-2.865, 9.15, 13.963], [-0.48, 1.523, 11.59], [-6.954, -5.537, 11.59], [-8.992, -3.668, 11.59], [-1.918, 6.091, 11.59], [-6.354, -2.838, 11.59], [-8.392, -0.969, 11.59], [-10.43, 0.9, 11.59], [-3.716, -2.007, 11.59], [-5.755, -0.138, 11.59], [-7.793, 1.73, 11.59], [-9.831, 3.599, 11.59], [-3.357, 10.659, 11.59], [-3.117, 0.692, 11.59], [-5.155, 2.561, 11.59], [-7.193, 4.43, 11.59], [-2.518, 3.392, 11.59], [-4.556, 5.26, 11.59], [-6.594, 7.129, 11.59], [-3.956, 7.96, 11.59], [-1.558, 0.346, 9.318], [-8.033, -6.714, 9.318], [-0.959, 3.046, 9.318], [-2.997, 4.914, 9.318], [-7.433, -4.015, 9.318], [-9.471, -2.146, 9.318], [-2.398, 7.614, 9.318], [-4.796, -3.184, 9.318], [-6.834, -1.315, 9.318], [-8.872, 0.554, 9.318], [-10.91, 2.423, 9.318], [-4.436, 9.483, 9.318], [-4.196, -0.484, 9.318], [-6.234, 1.384, 9.318], [-8.272, 3.253, 9.318], [-3.597, 2.215, 9.318], [-5.635, 4.084, 9.318], [-7.673, 5.953, 9.318], [-5.035, 6.783, 9.318], [-2.638, -0.831, 7.0], [0.0, 0.0, 7.0], [-2.038, 1.869, 7.0], [-4.076, 3.738, 7.0], [-8.512, -5.191, 7.0], [-1.439, 4.568, 7.0], [-3.477, 6.437, 7.0], [-5.874, -4.361, 7.0], [-7.913, -2.492, 7.0], [-9.951, -0.623, 7.0], [-2.877, 9.137, 7.0], [-5.515, 8.306, 7.0], [-5.275, -1.661, 7.0], [-7.313, 0.208, 7.0], [-9.351, 2.076, 7.0], [-4.676, 1.038, 7.0], [-6.714, 2.907, 7.0], [-8.752, 4.776, 7.0], [-6.114, 5.607, 7.0]]}, "structure_after_dft": {"cell_A": [[-2.278, 11.836, 0.0], [-9.111, -7.891, 0.0], [0.0, 0.0, 27.666]], "symbols": ["I", "Pb", "I", "I", "Pb", "I", "I", "Pb", "I", "I", "Pb", "I", "I", "Pb", "I", "I", "Pb", "I", "I", "Pb", "I", "Pt", "Pt", "Pt", "Pt", "Pt", "Pt", "Pt", "Pt", "Pt", "Pt", "Pt", "Pt", "Pt", "Pt", "Pt", "Pt", "Pt", "Pt", "Pt", "Pt", "Pt", "Pt", "Pt", "Pt", "Pt", "Pt", "Pt", "Pt", "Pt", "Pt", "Pt", "Pt", "Pt", "Pt", "Pt", "Pt", "Pt", "Pt", "Pt", "Pt", "Pt", "Pt", "Pt", "Pt", "Pt", "Pt", "Pt", "Pt", "Pt", "Pt", "Pt", "Pt", "Pt", "Pt", "Pt", "Pt", "Pt", "Pt", "Pt", "Pt", "Pt", "Pt", "Pt", "Pt", "Pt", "Pt", "Pt", "Pt", "Pt", "Pt", "Pt", "Pt", "Pt", "Pt", "Pt", "Pt"], "positions_A": [[-7.104, -3.494, 20.589], [-7.179, -0.852, 18.714], [-4.96, -2.12, 16.725], [-9.473, 0.43, 20.599], [-9.416, 3.02, 18.629], [-7.105, 1.749, 16.737], [-4.822, 0.453, 20.528], [-4.846, 3.07, 18.618], [-2.477, 1.786, 16.722], [-7.14, 4.374, 20.493], [-7.157, 7.016, 18.619], [-4.895, 5.716, 16.733], [-0.313, 0.384, 20.516], [-0.241, 3.066, 18.684], [1.993, 1.666, 16.726], [-2.555, 4.314, 20.57], [-2.594, 6.947, 18.695], [-0.296, 5.689, 16.782], [-4.896, 8.343, 20.518], [-4.87, 10.95, 18.593], [-2.616, 9.524, 16.725], [-8.516, -5.179, 13.887], [-5.87, -4.361, 13.875], [-7.912, -2.497, 13.898], [-9.943, -0.618, 13.893], [-5.267, -1.663, 13.945], [-7.319, 0.202, 13.894], [-9.349, 2.083, 13.875], [-2.636, -0.83, 13.875], [-4.683, 1.036, 13.877], [-6.71, 2.907, 13.916], [-8.755, 4.778, 13.925], [0.002, 0.01, 13.876], [-2.043, 1.867, 13.948], [-4.079, 3.736, 13.876], [-6.113, 5.611, 13.916], [-1.444, 4.575, 13.896], [-3.465, 6.436, 13.893], [-5.507, 8.3, 13.877], [-2.875, 9.145, 13.946], [-0.48, 1.523, 11.597], [-6.954, -5.537, 11.597], [-8.992, -3.668, 11.597], [-1.918, 6.091, 11.597], [-6.354, -2.838, 11.597], [-8.392, -0.969, 11.597], [-10.43, 0.9, 11.597], [-3.716, -2.007, 11.597], [-5.755, -0.138, 11.597], [-7.793, 1.73, 11.597], [-9.831, 3.599, 11.597], [-3.357, 10.659, 11.597], [-3.117, 0.692, 11.597], [-5.155, 2.561, 11.597], [-7.193, 4.43, 11.597], [-2.518, 3.392, 11.597], [-4.556, 5.26, 11.597], [-6.594, 7.129, 11.597], [-3.956, 7.96, 11.597], [-1.558, 0.346, 9.338], [-8.033, -6.714, 9.338], [-0.959, 3.046, 9.338], [-2.997, 4.914, 9.338], [-7.433, -4.015, 9.338], [-9.471, -2.146, 9.338], [-2.398, 7.614, 9.338], [-4.796, -3.184, 9.338], [-6.834, -1.315, 9.338], [-8.872, 0.554, 9.338], [-10.91, 2.423, 9.338], [-4.436, 9.483, 9.338], [-4.196, -0.484, 9.338], [-6.234, 1.384, 9.338], [-8.272, 3.253, 9.338], [-3.597, 2.215, 9.338], [-5.635, 4.084, 9.338], [-7.673, 5.953, 9.338], [-5.035, 6.783, 9.338], [-2.638, -0.831, 7.047], [0.0, 0.0, 7.047], [-2.038, 1.869, 7.047], [-4.076, 3.738, 7.047], [-8.512, -5.191, 7.047], [-1.439, 4.568, 7.047], [-3.477, 6.437, 7.047], [-5.874, -4.361, 7.047], [-7.913, -2.492, 7.047], [-9.951, -0.623, 7.047], [-2.877, 9.137, 7.047], [-5.515, 8.306, 7.047], [-5.275, -1.661, 7.047], [-7.313, 0.208, 7.047], [-9.351, 2.076, 7.047], [-4.676, 1.038, 7.047], [-6.714, 2.907, 7.047], [-8.752, 4.776, 7.047], [-6.114, 5.607, 7.047]]}}, {"contact_thickness": "5 planes", "contact_strains": [-0.0036, -0.0036], "area_A2": 125.82, "weight": 0.5, "values": {"electron_barrier_eV": 0.396, "hole_barrier_eV": 2.058, "work_function_of_slab_underside_eV": 5.829, "vacuum_level_change_on_adding_sheet_eV": -1.19, "rigid_work_of_separation_J_per_m2": 0.57, "spacing_between_outer_planes_A": 2.794}, "largest_force_eV_per_A": 0.01, "structure_from_learned_potential": {"cell_A": [[-2.278, 11.836, 0.0], [-9.111, -7.891, 0.0], [0.0, 0.0, 29.979]], "symbols": ["I", "Pb", "I", "I", "Pb", "I", "I", "Pb", "I", "I", "Pb", "I", "I", "Pb", "I", "I", "Pb", "I", "I", "Pb", "I", "Pt", "Pt", "Pt", "Pt", "Pt", "Pt", "Pt", "Pt", "Pt", "Pt", "Pt", "Pt", "Pt", "Pt", "Pt", "Pt", "Pt", "Pt", "Pt", "Pt", "Pt", "Pt", "Pt", "Pt", "Pt", "Pt", "Pt", "Pt", "Pt", "Pt", "Pt", "Pt", "Pt", "Pt", "Pt", "Pt", "Pt", "Pt", "Pt", "Pt", "Pt", "Pt", "Pt", "Pt", "Pt", "Pt", "Pt", "Pt", "Pt", "Pt", "Pt", "Pt", "Pt", "Pt", "Pt", "Pt", "Pt", "Pt", "Pt", "Pt", "Pt", "Pt", "Pt", "Pt", "Pt", "Pt", "Pt", "Pt", "Pt", "Pt", "Pt", "Pt", "Pt", "Pt", "Pt", "Pt", "Pt", "Pt", "Pt", "Pt", "Pt", "Pt", "Pt", "Pt", "Pt", "Pt", "Pt", "Pt", "Pt", "Pt", "Pt", "Pt", "Pt", "Pt", "Pt"], "positions_A": [[-7.115, -3.497, 22.972], [-7.17, -0.861, 21.083], [-4.938, -2.112, 19.076], [-9.449, 0.429, 22.979], [-9.442, 3.017, 21.021], [-7.12, 1.753, 19.138], [-4.836, 0.441, 22.927], [-4.835, 3.063, 21.016], [-2.481, 1.778, 19.075], [-7.146, 4.378, 22.861], [-7.162, 7.035, 21.01], [-4.882, 5.702, 19.137], [-0.319, 0.404, 22.916], [-0.254, 3.064, 21.063], [1.992, 1.687, 19.118], [-2.557, 4.336, 22.954], [-2.598, 6.969, 21.08], [-0.306, 5.695, 19.154], [-4.887, 8.351, 22.912], [-4.876, 10.962, 21.002], [-2.637, 9.539, 19.078], [-8.502, -5.175, 16.203], [-5.86, -4.36, 16.196], [-7.897, -2.49, 16.212], [-9.936, -0.611, 16.207], [-5.257, -1.653, 16.271], [-7.308, 0.21, 16.209], [-9.335, 2.088, 16.197], [-2.626, -0.824, 16.198], [-4.671, 1.046, 16.2], [-6.694, 2.916, 16.23], [-8.741, 4.777, 16.241], [0.014, 0.011, 16.199], [-2.027, 1.872, 16.275], [-4.072, 3.743, 16.199], [-6.106, 5.62, 16.227], [-1.434, 4.575, 16.209], [-3.456, 6.44, 16.208], [-5.501, 8.306, 16.202], [-2.865, 9.15, 16.273], [-0.48, 1.523, 13.894], [-6.954, -5.537, 13.894], [-8.992, -3.668, 13.894], [-1.918, 6.091, 13.894], [-6.354, -2.838, 13.894], [-8.392, -0.969, 13.894], [-10.43, 0.9, 13.894], [-3.716, -2.007, 13.894], [-5.755, -0.138, 13.894], [-7.793, 1.73, 13.894], [-9.831, 3.599, 13.894], [-3.357, 10.659, 13.894], [-3.117, 0.692, 13.894], [-5.155, 2.561, 13.894], [-7.193, 4.43, 13.894], [-2.518, 3.392, 13.894], [-4.556, 5.26, 13.894], [-6.594, 7.129, 13.894], [-3.956, 7.96, 13.894], [-1.558, 0.346, 11.614], [-8.033, -6.714, 11.614], [-0.959, 3.046, 11.614], [-2.997, 4.914, 11.614], [-7.433, -4.015, 11.614], [-9.471, -2.146, 11.614], [-2.398, 7.614, 11.614], [-4.796, -3.184, 11.614], [-6.834, -1.315, 11.614], [-8.872, 0.554, 11.614], [-10.91, 2.423, 11.614], [-4.436, 9.483, 11.614], [-4.196, -0.484, 11.614], [-6.234, 1.384, 11.614], [-8.272, 3.253, 11.614], [-3.597, 2.215, 11.614], [-5.635, 4.084, 11.614], [-7.673, 5.953, 11.614], [-5.035, 6.783, 11.614], [-2.638, -0.831, 9.326], [0.0, 0.0, 9.326], [-2.038, 1.869, 9.326], [-4.076, 3.738, 9.326], [-8.512, -5.191, 9.326], [-1.439, 4.568, 9.326], [-3.477, 6.437, 9.326], [-5.874, -4.361, 9.326], [-7.913, -2.492, 9.326], [-9.951, -0.623, 9.326], [-2.877, 9.137, 9.326], [-5.515, 8.306, 9.326], [-5.275, -1.661, 9.326], [-7.313, 0.208, 9.326], [-9.351, 2.076, 9.326], [-4.676, 1.038, 9.326], [-6.714, 2.907, 9.326], [-8.752, 4.776, 9.326], [-6.114, 5.607, 9.326], [-3.716, -2.007, 7.0], [-3.357, 10.659, 7.0], [-3.117, 0.692, 7.0], [-5.155, 2.561, 7.0], [-0.48, 1.523, 7.0], [-2.518, 3.392, 7.0], [-4.556, 5.26, 7.0], [-6.954, -5.537, 7.0], [-8.992, -3.668, 7.0], [-1.918, 6.091, 7.0], [-3.956, 7.96, 7.0], [-6.594, 7.129, 7.0], [-6.354, -2.838, 7.0], [-8.392, -0.969, 7.0], [-10.43, 0.9, 7.0], [-5.755, -0.138, 7.0], [-7.793, 1.73, 7.0], [-9.831, 3.599, 7.0], [-7.193, 4.43, 7.0]]}, "structure_after_dft": {"cell_A": [[-2.278, 11.836, 0.0], [-9.111, -7.891, 0.0], [0.0, 0.0, 29.979]], "symbols": ["I", "Pb", "I", "I", "Pb", "I", "I", "Pb", "I", "I", "Pb", "I", "I", "Pb", "I", "I", "Pb", "I", "I", "Pb", "I", "Pt", "Pt", "Pt", "Pt", "Pt", "Pt", "Pt", "Pt", "Pt", "Pt", "Pt", "Pt", "Pt", "Pt", "Pt", "Pt", "Pt", "Pt", "Pt", "Pt", "Pt", "Pt", "Pt", "Pt", "Pt", "Pt", "Pt", "Pt", "Pt", "Pt", "Pt", "Pt", "Pt", "Pt", "Pt", "Pt", "Pt", "Pt", "Pt", "Pt", "Pt", "Pt", "Pt", "Pt", "Pt", "Pt", "Pt", "Pt", "Pt", "Pt", "Pt", "Pt", "Pt", "Pt", "Pt", "Pt", "Pt", "Pt", "Pt", "Pt", "Pt", "Pt", "Pt", "Pt", "Pt", "Pt", "Pt", "Pt", "Pt", "Pt", "Pt", "Pt", "Pt", "Pt", "Pt", "Pt", "Pt", "Pt", "Pt", "Pt", "Pt", "Pt", "Pt", "Pt", "Pt", "Pt", "Pt", "Pt", "Pt", "Pt", "Pt", "Pt", "Pt", "Pt", "Pt"], "positions_A": [[-7.103, -3.481, 22.858], [-7.187, -0.841, 20.981], [-4.971, -2.111, 18.994], [-9.483, 0.433, 22.869], [-9.413, 3.023, 20.89], [-7.099, 1.757, 18.992], [-4.819, 0.464, 22.789], [-4.849, 3.08, 20.876], [-2.47, 1.797, 18.992], [-7.14, 4.38, 22.757], [-7.161, 7.018, 20.879], [-4.904, 5.727, 18.988], [-0.312, 0.386, 22.776], [-0.232, 3.076, 20.95], [1.993, 1.66, 18.981], [-2.55, 4.312, 22.837], [-2.596, 6.942, 20.96], [-0.295, 5.696, 19.048], [-4.902, 8.348, 22.778], [-4.871, 10.955, 20.854], [-2.616, 9.521, 18.995], [-8.518, -5.177, 16.194], [-5.87, -4.361, 16.179], [-7.913, -2.499, 16.204], [-9.943, -0.618, 16.197], [-5.269, -1.664, 16.253], [-7.321, 0.2, 16.202], [-9.35, 2.083, 16.178], [-2.637, -0.832, 16.18], [-4.684, 1.035, 16.176], [-6.71, 2.908, 16.225], [-8.754, 4.777, 16.235], [0.002, 0.01, 16.176], [-2.043, 1.867, 16.253], [-4.08, 3.734, 16.18], [-6.114, 5.61, 16.224], [-1.446, 4.574, 16.2], [-3.463, 6.436, 16.2], [-5.507, 8.299, 16.177], [-2.875, 9.144, 16.254], [-0.48, 1.523, 13.89], [-6.954, -5.537, 13.89], [-8.992, -3.668, 13.89], [-1.918, 6.091, 13.89], [-6.354, -2.838, 13.89], [-8.392, -0.969, 13.89], [-10.43, 0.9, 13.89], [-3.716, -2.007, 13.89], [-5.755, -0.138, 13.89], [-7.793, 1.73, 13.89], [-9.831, 3.599, 13.89], [-3.357, 10.659, 13.89], [-3.117, 0.692, 13.89], [-5.155, 2.561, 13.89], [-7.193, 4.43, 13.89], [-2.518, 3.392, 13.89], [-4.556, 5.26, 13.89], [-6.594, 7.129, 13.89], [-3.956, 7.96, 13.89], [-1.558, 0.346, 11.633], [-8.033, -6.714, 11.633], [-0.959, 3.046, 11.633], [-2.997, 4.914, 11.633], [-7.433, -4.015, 11.633], [-9.471, -2.146, 11.633], [-2.398, 7.614, 11.633], [-4.796, -3.184, 11.633], [-6.834, -1.315, 11.633], [-8.872, 0.554, 11.633], [-10.91, 2.423, 11.633], [-4.436, 9.483, 11.633], [-4.196, -0.484, 11.633], [-6.234, 1.384, 11.633], [-8.272, 3.253, 11.633], [-3.597, 2.215, 11.633], [-5.635, 4.084, 11.633], [-7.673, 5.953, 11.633], [-5.035, 6.783, 11.633], [-2.638, -0.831, 9.374], [0.0, 0.0, 9.374], [-2.038, 1.869, 9.374], [-4.076, 3.738, 9.374], [-8.512, -5.191, 9.374], [-1.439, 4.568, 9.374], [-3.477, 6.437, 9.374], [-5.874, -4.361, 9.374], [-7.913, -2.492, 9.374], [-9.951, -0.623, 9.374], [-2.877, 9.137, 9.374], [-5.515, 8.306, 9.374], [-5.275, -1.661, 9.374], [-7.313, 0.208, 9.374], [-9.351, 2.076, 9.374], [-4.676, 1.038, 9.374], [-6.714, 2.907, 9.374], [-8.752, 4.776, 9.374], [-6.114, 5.607, 9.374], [-3.716, -2.007, 7.07], [-3.357, 10.659, 7.07], [-3.117, 0.692, 7.07], [-5.155, 2.561, 7.07], [-0.48, 1.523, 7.07], [-2.518, 3.392, 7.07], [-4.556, 5.26, 7.07], [-6.954, -5.537, 7.07], [-8.992, -3.668, 7.07], [-1.918, 6.091, 7.07], [-3.956, 7.96, 7.07], [-6.594, 7.129, 7.07], [-6.354, -2.838, 7.07], [-8.392, -0.969, 7.07], [-10.43, 0.9, 7.07], [-5.755, -0.138, 7.07], [-7.793, 1.73, 7.07], [-9.831, 3.599, 7.07], [-7.193, 4.43, 7.07]]}}], "notes_on_the_results": {"notes": ["some of the sheet's atoms lie about a bond's length from the contact's, so mixed states may lie in its gap"]}, "run_times": ["starting structure from the learned potential PET-MAD, 2 runs (97 to 116 atoms): 54 to 62 s each on 16 vCPUs (AMD EPYC).", "r²SCAN+rVV10 relaxation in our DFT code, 2 runs (97 to 116 atoms): 830 to 851 s each on 60 vCPUs (AMD EPYC, Intel Xeon).", "r²SCAN+rVV10 single point in our DFT code, 2 runs (97 to 116 atoms): 200 to 267 s each on 60 vCPUs (AMD EPYC).", "r²SCAN+rVV10 single points on the whole and its two parts in our DFT code, 2 runs (97 to 116 atoms): 145 to 191 s each on 60 vCPUs (AMD EPYC).", "HSE06 run on the free sheet of PbI₂ for its spin–orbit shifts, without the coupling, started from r²SCAN, in our DFT code (3 atoms): 760 s on 16 vCPUs (Intel Xeon).", "HSE06 run on the free sheet of PbI₂ for its spin–orbit shifts, with the coupling, started from r²SCAN, in our DFT code (3 atoms): 3,174 s on 16 vCPUs (Intel Xeon)."]}